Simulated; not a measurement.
{"formula": "AuSb(PO4)2", "space_group": "C2/m", "property": "electric field gradients and quadrupole couplings", "method": {"name": "r²SCAN", "program": "dft", "known_error": "These runs use's own PAW data, which differ from the ground state's."}, "notes": ["The gradients are for atoms at rest. Vzz is the tensor's principal value of largest size. A coupling is the size of eQVzz/h, for the isotope's tabulated quadrupole moment Q (Stone, IAEA, INDC(NDS)-0833, 2021). A site's number counts its element's sites in the structure's order.", "Spin–orbit coupling is left out, which can move the gradients at and beside Au and Sb. In our tests it moved some heavy elements' by next to nothing, and Bi's in Bi₂Se₃ by over half.", "The remaining notes are on the crystal's structure and ground state.", "In our tests on compounds of Rh, Ir, Pd, Pt or Au with oxygen or a halogen, the gap in r²SCAN was typically 30 to 50% narrower than HSE06's, which may itself be too wide.", "With spin–orbit coupling a gap in r²SCAN is usually too narrow, so it needn't be nearer the real one than the gap without."], "values": {"sites": {"Au": {"Vzz_1e21_V_per_m2": -28.5, "asymmetry": 0.04, "Vzz_axis": "towards a neighbouring O", "isotope": "197Au", "quadrupole_coupling_size_MHz": 377, "highest_NQR_line_MHz": 188}, "Sb": {"Vzz_1e21_V_per_m2": -4.96, "asymmetry": 0.37, "isotope": "121Sb", "quadrupole_coupling_size_MHz": 65.1, "highest_NQR_line_MHz": 19.0}, "P": {"Vzz_1e21_V_per_m2": -4.06, "asymmetry": 0.34}, "O1": {"Vzz_1e21_V_per_m2": 13.5, "asymmetry": 0.32, "isotope": "17O", "quadrupole_coupling_size_MHz": 8.38, "highest_NQR_line_MHz": 2.47}, "O2": {"Vzz_1e21_V_per_m2": 11.5, "asymmetry": 0.33, "isotope": "17O", "quadrupole_coupling_size_MHz": 7.15, "highest_NQR_line_MHz": 2.1}, "O3": {"Vzz_1e21_V_per_m2": 13.2, "asymmetry": 0.37, "isotope": "17O", "quadrupole_coupling_size_MHz": 8.15, "highest_NQR_line_MHz": 2.38}}}, "structure": {"cell": {"a": 8.319, "b": 5.212, "c": 8.458, "beta": 100.99}, "sites": [["Au", "2a", 0, 0, 0], ["Sb", "2c", 0, 0, 0.5], ["P", "4i", 0.3169, 0, 0.3076], ["O", "4i", 0.2174, 0, 0.4446], ["O", "4i", 0.2245, 0, 0.1393], ["O", "8j", 0.0688, 0.2614, 0.6654]], "relaxed_in": "r²SCAN", "starting_structure": "a calculated one from the Alexandria database"}, "ground_state": {"method": "r²SCAN", "program": "dft", "energy_above_hull_meV_per_atom": 30, "magnetic_order": "none"}, "notes_on_the_results": {"notes": ["By Löwdin's projections in the DFT code, Au's d orbitals hold 9.60 electrons, and dxy + dx²−y² − (dxz + dyz)/2 − dz² is +0.38, with z along the axis of Vzz. These counts move charge from anions to cations, so they compare only between sites with like neighbours, and to about 0.03 electron. A positive imbalance makes Vzz more positive, but uneven p orbitals, which aren't counted, often outweigh it.", "The gradient at Au is less sure than the known error says. Those of linear gold(I) were 11 to 38% too small, and those of square-planar gold(III) up to 1.9 mm/s off, most of all where the measured one is near zero."]}, "run_times": {"this_property": ["r²SCAN single point with electric field gradients (12 atoms, 240 k-points): 46 s on 4 vCPUs (Intel Xeon).", "r²SCAN single point (12 atoms, 240 k-points): 20 s on 4 vCPUs (AMD EPYC).", "Together these used 4.4 vCPU-minutes."]}}